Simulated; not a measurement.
{"formula": "PdGaRhO6", "space_group": "P4_2nm", "property": "band gap and magnetic moments under pressure", "method": {"name": "r²SCAN, from cells of slightly less and more volume with the shape and atoms relaxed, at 0 K", "program": "dft", "known_error": "In our tests of r²SCAN on nine mostly stiff crystals without moments, the gap's dE/d ln V was on average 1.0 eV from the measured one and its dE/dP 7 meV per GPa, though a soft crystal's error per GPa can be many times that, and those tests say nothing of a magnet's slopes."}, "notes": ["The remaining notes are on the crystal's structure and ground state.", "r²SCAN can choose the wrong magnetic order, or give one to a crystal that really has none."], "caution": "Some of these results are doubtful; see the notes after them.", "structure": {"cell": {"a": 4.506, "c": 9.163}, "sites": [["Pd", "2a", 0, 0, 0], ["Ga", "2a", 0, 0, 0.332], ["Rh", "2a", 0, 0, 0.6645], ["O", "4c", 0.1904, 0.1904, 0.4981], ["O", "4c", 0.1927, 0.1927, 0.8302], ["O", "4c", 0.1961, 0.1961, 0.1688]], "relaxed_in": "r²SCAN", "starting_structure": "a calculated one from the Alexandria database"}, "values": {"gap_slope_with_pressure_meV_per_GPa": -5.0, "gap_slope_with_log_volume_eV": 1.12, "least_direct_gap_slope_with_log_volume_eV": 0.95, "log_moment_slope_with_log_volume": 0.69, "hydrostatic_bulk_modulus_GPa": 227}, "ground_state": {"method": "r²SCAN", "program": "dft", "energy_above_hull_meV_per_atom": 48, "band_gap_eV": 0.31, "magnetic_order": "antiferromagnetic"}, "notes_on_the_results": {"notes": ["With 1% less and more volume (steps of 0.01 in ln V), and the shape and atoms relaxed, in the same magnetic order, the pressure changes by +2.32 and −2.21 GPa, which is a bulk modulus of 227 GPa. Each 1% of volume changes a by 0.40% and c by 0.20%.", "The r²SCAN gap changes by −11 meV when squeezed and by +11 meV when stretched, so dE/d ln V is 1.12 eV and dE/dP is −5.0 meV per GPa.", "The least direct gap changes by −9 meV when squeezed and by +10 meV when stretched, so its dE/d ln V is 0.95 eV and its dE/dP is −4.2 meV per GPa.", "The integral of the spin density's size, which is 0.20 μB per atom, changes by −0.69% when squeezed and by +0.70% when stretched, so d ln m/d ln V is 0.69.", "A slope of under 1 eV in the volume is within the method's error, so even its sign is unsure.", "The remaining notes are on the crystal's structure and ground state.", "Without a U, the gap in r²SCAN of a compound with moments on an open d shell can be several times too narrow.", "The ground state leaves out spin–orbit coupling, which is strong on Rh, and can change or remove the moments, and with them the order and any gap."]}, "run_times": {"this_property": ["r²SCAN relaxation in a fixed cell, 5 runs (36 atoms, 100 k-points, spin-polarised): from 43 s (3 steps) to 1.7 min (4 steps) on 16 vCPUs (Intel Xeon), summing to 5.2 min.", "r²SCAN single point with band energies, 3 runs (36 atoms, 100 k-points, bands at 34 k-points, spin-polarised): 43 to 64 s each on 16 vCPUs (Intel Xeon), summing to 2.7 min.", "Together these used 2.1 vCPU-hours."]}}